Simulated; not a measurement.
{"formula": "C10H10AgClN4O4S", "space_group": "P2_12_12", "property": "electric field gradients and quadrupole couplings", "method": {"name": "r²SCAN+rVV10", "program": "dft", "known_error": "In our tests on 74 crystals, 83 quadrupole couplings of various elements lay typically 10% from the measured ones, and within 25% four times in five, though small ones can be far off."}, "notes": ["The gradients are for atoms at rest. Vzz is the tensor's principal value of largest size. A coupling is the size of eQVzz/h, for the isotope's tabulated quadrupole moment Q (Stone, IAEA, INDC(NDS)-0833, 2021). A site's number counts its element's sites in the structure's order.", "Our tests had no ²H, and no ¹⁴N in a molecule. Where water or a CH₃, NH₃ or NH₄ group turns, a measured coupling is an average, and can be far smaller.", "The remaining notes are on the crystal's structure and ground state.", "r²SCAN+rVV10 puts Cu's and Ag's filled d levels too high, so such a compound's gap is typically 0.6 to 1.1 eV too narrow, and can close."], "caution": "The crystal's structure or ground state is in some doubt; see the notes after the results.", "structure": {"cell": {"a": 7.539, "b": 8.615, "c": 10.06}, "sites": [["Ag", "2a", 0, 0, -0.0116], ["C", "4c", 0.0379, 0.22, 0.2552], ["C", "4c", 0.1236, 0.3311, 0.3304], ["C", "4c", 0.1738, 0.0646, 0.6648], ["C", "4c", 0.1701, 0.3127, 0.0684], ["C", "4c", 0.2335, 0.4357, 0.2645], ["O", "4c", -0.0372, 0.3665, 0.8038], ["O", "4c", 0.153, 0.4675, 0.6372], ["N", "4c", 0.0603, 0.2107, 0.1231], ["N", "4c", 0.2431, 0.9248, 0.8675], ["H", "4c", 0.0533, 0.8624, 0.2999], ["H", "4c", 0.105, 0.3388, 0.4371], ["H", "4c", 0.1213, 0.1499, 0.7348], ["H", "4c", 0.19, 0.3054, 0.962], ["H", "4c", 0.2345, 0.6231, 0.4028], ["S", "2a", 0, 0, 0.553], ["Cl", "2b", 0, 0.5, 0.7206]], "relaxed_in": "r²SCAN+rVV10", "starting_structure": "a measured one from the Crystallography Open Database"}, "values": {"sites": {"Ag": {"Vzz_1e21_V_per_m2": -1.44, "asymmetry": 0.06}, "C1": {"Vzz_1e21_V_per_m2": 3.82, "asymmetry": 0.67}, "C2": {"Vzz_1e21_V_per_m2": 2.93, "asymmetry": 0.14}, "C3": {"Vzz_1e21_V_per_m2": 2.25, "asymmetry": 0.63}, "C4": {"Vzz_1e21_V_per_m2": 3.3, "asymmetry": 0.79}, "C5": {"Vzz_1e21_V_per_m2": 3.62, "asymmetry": 0.54}, "O1": {"Vzz_1e21_V_per_m2": 19.6, "asymmetry": 0.02, "isotope": "17O", "quadrupole_coupling_size_MHz": 12.1, "highest_NQR_line_MHz": 3.64}, "O2": {"Vzz_1e21_V_per_m2": 19.7, "asymmetry": 0.01, "isotope": "17O", "quadrupole_coupling_size_MHz": 12.2, "highest_NQR_line_MHz": 3.66}, "N1": {"Vzz_1e21_V_per_m2": -7.35, "asymmetry": 0.24, "isotope": "14N", "quadrupole_coupling_size_MHz": 3.63, "highest_NQR_line_MHz": 2.95}, "N2": {"Vzz_1e21_V_per_m2": -7.27, "asymmetry": 0.2, "isotope": "14N", "quadrupole_coupling_size_MHz": 3.6, "highest_NQR_line_MHz": 2.87}, "H1": {"Vzz_1e21_V_per_m2": 2.69, "asymmetry": 0.06, "isotope": "2H", "quadrupole_coupling_size_MHz": 0.186, "highest_NQR_line_MHz": 0.142}, "H2": {"Vzz_1e21_V_per_m2": 2.74, "asymmetry": 0.05, "isotope": "2H", "quadrupole_coupling_size_MHz": 0.189, "highest_NQR_line_MHz": 0.144}, "H3": {"Vzz_1e21_V_per_m2": 2.63, "asymmetry": 0.03, "isotope": "2H", "quadrupole_coupling_size_MHz": 0.182, "highest_NQR_line_MHz": 0.138}, "H4": {"Vzz_1e21_V_per_m2": 2.76, "asymmetry": 0.1, "isotope": "2H", "quadrupole_coupling_size_MHz": 0.191, "highest_NQR_line_MHz": 0.148}, "H5": {"Vzz_1e21_V_per_m2": 2.71, "asymmetry": 0.04, "isotope": "2H", "quadrupole_coupling_size_MHz": 0.187, "highest_NQR_line_MHz": 0.143}, "S": {"Vzz_1e21_V_per_m2": -27.8, "asymmetry": 0.61, "isotope": "33S", "quadrupole_coupling_size_MHz": 46.6, "highest_NQR_line_MHz": 24.7}, "Cl": {"Vzz_1e21_V_per_m2": -0.165, "asymmetry": 0.69, "Vzz_axis": "at 35° to its shortest bond (to O)", "isotope": "35Cl", "quadrupole_coupling_size_MHz": 0.326, "highest_NQR_line_MHz": 0.175}}}, "ground_state": {"method": "r²SCAN+rVV10", "program": "dft", "energy_above_hull_meV_per_atom": 517, "magnetic_order": "none"}, "notes_on_the_results": {"notes": ["By Löwdin's projections, Cl's p orbital along the axis of Vzz holds 1.01 electrons, and the two across it 1.01 each on average. These counts move charge from anions to cations, so they compare only between sites with like neighbours, and to about 0.03 electron. In our tests an imbalance of under 0.2 electron followed the gradient poorly.", "The remaining notes are on the crystal's structure and ground state.", "The crystal's relaxation moved far from the starting structure.", "Its volume ends 5% smaller than in the measured structure from which it began. The calculation leaves out thermal and zero-point expansion."]}, "run_times": {"this_property": ["r²SCAN+rVV10 single point with electric field gradients (62 atoms, 72 k-points): 25 s on 16 vCPUs (AMD EPYC).", "r²SCAN+rVV10 single point (62 atoms, 72 k-points): 52 s on 16 vCPUs (AMD EPYC).", "Together these used 21 vCPU-minutes."]}}